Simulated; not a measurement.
{"formula": "BeTe", "space_group": "F-43m", "property": "Seebeck coefficient against doping and temperature", "of": {"carriers": "holes"}, "method": {"name": "Boltzmann equation at a constant relaxation time, on r²SCAN's bands with spin–orbit coupling", "program": "The DFT code and BoltzTraP2 26.3.1", "known_error": "In our only tests with gaps over 1 eV in r²SCAN, on three oxides and TiCoSb, whose gaps reach 2.2 eV, it fell short of all 14 measured coefficients, typically by a third."}, "notes": ["BoltzTraP2 interpolated the bands from 147 k-points that symmetry leaves distinct, and misses further points near the edges by about 1 meV.", "Each mass is that of one parabolic band with as many holes and the same conductivity or Seebeck coefficient.", "While one sign of carrier conducts, the coefficient depends on how the relaxation time changes with energy, and not on its length. The second set of values has scattering in proportion to the density of states, which in doped crystals missed measurements by more, nearly always falling short, and sometimes had the wrong sign.", "The highest power factor is sought among the dopings of 10¹⁷ to 10²¹ per cm³ that give the coefficient the carriers' own sign, and leave the Fermi level within 0.5 eV of the gap.", "Doping only moves the Fermi level in the static crystal's bands, which is crude at 10²¹ per cm³. Phonon drag and polarons are left out, and whether the crystal can be so doped or so heated isn't calculated.", "The remaining notes are on the crystal's structure and ground state.", "The gap in r²SCAN is typically 20 to 30% too narrow, by our tests.", "With spin–orbit coupling a gap in r²SCAN is usually too narrow, so it needn't be nearer the real one than the gap without."], "values": {"net_doping_per_cm3": [1e+18, 1e+19, 1e+20, 1e+21], "seebeck_coefficient_microvolt_per_K": {"300 K": [438, 245, 90, 28], "600 K": [535, 338, 160, 55], "900 K": [595, 398, 212, 82]}, "seebeck_coefficient_with_scattering_by_density_of_states_microvolt_per_K": {"300 K": [384, 195, 53, 9], "600 K": [475, 280, 106, 20], "900 K": [530, 333, 149, 33]}, "conductivity_over_relaxation_time_1e18_per_ohm_m_s": {"300 K": [0.071, 0.71, 6.5, 49], "600 K": [0.066, 0.65, 6.2, 49], "900 K": [0.061, 0.61, 5.9, 48]}, "fermi_level_below_the_valence_band_top_eV": {"300 K": [-0.07, 0.0, 0.11, 0.42], "600 K": [-0.19, -0.07, 0.09, 0.42], "900 K": [-0.34, -0.16, 0.05, 0.4]}, "conductivity_mass_in_electron_masses": {"300 K": [0.4, 0.4, 0.43, 0.57], "600 K": [0.43, 0.43, 0.45, 0.58], "900 K": [0.46, 0.46, 0.48, 0.59]}, "seebeck_mass_in_electron_masses": {"300 K": [0.65, 0.65, 0.69, 0.92], "600 K": [0.69, 0.69, 0.72, 0.93], "900 K": [0.73, 0.74, 0.76, 0.95]}, "highest_power_factor_over_relaxation_time_1e10_W_per_m_K2_s": {"300 K": 5.6, "600 K": 16, "900 K": 32}, "doping_at_that_power_factor_per_cm3": {"300 K": 5e+19, "600 K": 2e+20, "900 K": 6e+20}, "seebeck_coefficient_at_that_power_factor_microvolt_per_K": {"300 K": 130, "600 K": 118, "900 K": 105}, "gap_of_these_bands_eV": 2.09}, "structure": {"cell": {"a": 5.658}, "sites": [["Be", "4a", 0, 0, 0], ["Te", "4c", 0.25, 0.25, 0.25]], "relaxed_in": "r²SCAN", "starting_structure": "a calculated one from the Materials Project"}, "ground_state": {"method": "r²SCAN", "program": "dft", "energy_above_hull_meV_per_atom": 0, "magnetic_order": "none"}, "notes_on_the_results": {"notes": ["The bands have a gap of 2.09 eV, against a gap of 2.37 eV without spin–orbit coupling.", "Within 0.3 eV of their top, the valence bands have maxima at Γ (one valley, shared by 2 bands)."]}, "run_times": {"this_property": ["r²SCAN+SOC single point with band energies, 4 runs (2 atoms, 6×6×6 k-mesh): from 4 s (bands at 6 k-points) to 10 s (bands at 61 k-points) on 4 vCPUs, summing to 31 s.", "BoltzTraP2, band interpolation and Boltzmann transport (2 atoms, 10 bands, 147 irreducible k-points): 24 s on 4 vCPUs (Intel Xeon).", "BoltzTraP2, band interpolation and search for valleys (2 atoms, 10 bands, 147 irreducible k-points): 39 s on 4 vCPUs (Intel Xeon).", "Together these used 6.3 vCPU-minutes."]}}